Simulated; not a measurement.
{"formula": "NiAsSe", "space_group": "P2_13", "property": "optical response and colour of a metal", "method": {"name": "r²SCAN", "program": "dft", "known_error": "In our tests on 21 metals, its reflectance near 633 nm missed the measured one by 4 percentage points in the median, but by 19 to 28 in copper, TiN and AuAl₂, and in an earlier test by 38 in VN."}, "notes": ["The spectrum is that of independent particles, without local fields or spin–orbit coupling. The free electrons' damping isn't calculated, but taken as 0.1 eV. The transitions between bands are smeared by 0.1 eV, and their lifetimes, which would smooth peaks and dips, are left out.", "A reflectance is a flat surface's at normal incidence, and the colour is that of its mirror reflection in daylight. They and ε are means over polarisations. The film is free-standing and has that mean ε, and the sunlight is AM1.5G. The sphere is far smaller than the wavelength, and a value for a range is a mean over photon energy. The dip is the lowest clear local minimum from 390 to 750 nm, and its place is only rough.", "The lowest plasmon is taken as the first energy at which ε₁ rises through zero with an ε₂ under 2, or under 5 if that zero is sharp. The strongest peak of energy loss can lie far higher. Over 8 eV ε₁ often grazes zero, so the plasmon can be many eV wide, and another zero could have counted. Its energy hasn't been tested against measurement."], "structure": {"cell": {"a": 5.843}, "sites": [["Ni", "4a", 0.0041, 0.0041, 0.0041], ["As", "4a", 0.6218, 0.6218, 0.6218], ["Se", "4a", 0.3795, 0.3795, 0.3795]], "relaxed_in": "r²SCAN", "starting_structure": "a measured one from the Crystallography Open Database"}, "values": {"unscreened_plasma_energy_of_free_electrons_eV": 3.56, "lowest_plasmon_eV": 21.17, "interband_onset_eV": null, "reflectance_percent": {"450 nm": 53, "550 nm": 47, "633 nm": 46, "650 nm": 46}, "permittivity_at_633_nm": {"ε1": 8.3, "ε2": 17}, "dip_in_reflectance": {"wavelength_nm": 530, "reflectance_percent": 46}, "interband_ε2": {"0.5 eV": 70, "0.75 eV": 22, "1 eV": 16, "1.25 eV": 23, "1.5 eV": 18, "2 eV": 18, "3 eV": 24, "5 eV": 8.2}, "colour_CIELAB": {"L*": 74, "a*": 3, "b*": -6, "C*": 7}, "sunlight_absorbed_by_an_opaque_piece_percent": 47, "daylight_through_a_10_nm_film_percent": 24, "absorption_of_a_small_sphere_in_water_um2_per_um3": {"400 to 700 nm": 9.9, "700 to 1350 nm": 6.0}, "mean_interband_ε2_from_800_to_2500_nm": 25}, "ground_state": {"method": "r²SCAN", "program": "dft", "energy_above_hull_meV_per_atom": 0, "magnetic_order": "none"}, "notes_on_the_results": {"notes": ["The mean ε₁ first rises through zero at 0.96 eV, but with an ε₂ of 17 that is too damped to count as a plasmon. The lowest zero that is sharp, or has little loss, is the plasmon at 21.17 eV.", "Up to 8 eV, the mean ε₂ of the transitions between bands has local peaks of 23 at 1.3 eV and 26 at 2.9 eV. It is already over 1 at 0.3 eV, the lowest energy that is looked at, so no onset is given. A clear window, in which it stays under 1 just above the plasmon, is looked for only where the plasmon lies under 5 eV.", "Between 0.5 and 5 eV, a small sphere of it in water absorbs with its most prominent peak at 0.92 eV, where its cross-section for each volume is 6.0 μm² per μm³ and ε is −3.1 + 16i. By 5 eV that cross-section has risen further, to 62. The sphere's plasmon needs ε₁ near −3.5 and a small ε₂."]}, "run_times": {"this_property": ["r²SCAN single point with independent-particle optics (12 atoms, 432 k-points, 80 empty bands): 28 min on 4 vCPUs (AMD EPYC)."]}}